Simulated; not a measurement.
{"formula": "Na3CeMn2Se6", "space_group": "C2/m", "property": "band gap", "method": {"name": "HSE06, without phonons or spin–orbit coupling", "program": "dft", "known_error": "In our tests HSE06 and r²SCAN disagreed on which magnets are half-metals, as on Co₂MnSi and Co₂FeSi, and we have no test of one spin's gap against measurement."}, "notes": ["HSE06 exaggerates a metal's splitting of the spins, and can make a half-metal of one that really has no such gap, or no moments.", "The calculation keeps the crystal's symmetry, so it could miss a gap that needs orbitals or charges to order, or atoms to pair.", "The remaining notes are on the crystal's structure and ground state.", "r²SCAN leaves the 4f electron of trivalent Ce at the Fermi level, which can make an insulator a metal. A partly filled 4f shell has several states in r²SCAN, and a calculation can end in one that is up to 0.1 eV per atom above the lowest.", "Without a U, r²SCAN can turn an insulating sulfide or selenide with moments into a metal, as r²SCAN did GaV₄S₈ in our tests, though most such metals had no gap in HSE06 either.", "r²SCAN can give a metal moments that are too large, or that the real one lacks, and can choose the wrong order."], "caution": "The crystal's structure or ground state is in some doubt; see the notes after the results.", "structure": {"cell": {"a": 6.824, "b": 11.839, "c": 7.322, "beta": 108.19}, "sites": [["Na", "2a", 0, 0, 0], ["Na", "4g", 0, 0.3375, 0], ["Ce", "2d", 0, 0.5, 0.5], ["Mn", "4h", 0, 0.1671, 0.5], ["Se", "4i", 0.2209, 0, 0.7195], ["Se", "8j", 0.2497, 0.1763, 0.2804]], "relaxed_in": "r²SCAN", "starting_structure": "a calculated one from the Alexandria database"}, "values": {"band_gap_eV": 0.0, "gap_of_one_spin_eV": 2.28}, "ground_state": {"method": "r²SCAN", "program": "dft", "energy_above_hull_meV_per_atom": 21, "band_gap_eV": 0.0, "magnetic_order": "ferromagnetic", "kind_of_order_is_decided_in_this_method": false}, "notes_on_the_results": {"notes": ["It is a half-metal in HSE06: the minority spin has a gap of 2.28 eV, with the Fermi level about 0.7 eV above the gap's lower edge.", "In r²SCAN it is a half-metal too.", "The remaining notes are on the crystal's structure and ground state.", "The magnetic order is undecided, since the lowest states are too close to rank with confidence."]}, "run_times": {"this_property": ["HSE06 single point with band energies (12 atoms, 4×4×4 k-mesh, bands at 7 k-points, spin-polarised): 18 min on 16 vCPUs (Intel Xeon).", "PBEsol+U single point, 3 runs (12 atoms, 12 k-points, spin-polarised): 11 s to 2.3 min each on 4 vCPUs (Intel Xeon), summing to 3.3 min.", "PBEsol+U search for the lowest filling of the orbitals (12 atoms, 12 k-points, spin-polarised, light settings): 3.1 min on 4 vCPUs (Intel Xeon).", "HSE06 single point with band energies, with its SCF unconverged, 2 runs (12 atoms, 4×4×4 k-mesh, bands at 7 k-points, spin-polarised): 3.1 to 5.7 min each on 32 vCPUs (Intel Xeon).", "Together these used 10 vCPU-hours."]}}